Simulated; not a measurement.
{"formula": "Sc6CuSe2", "space_group": "P-62m", "property": "magnetic ground state among collinear orders", "method": {"name": "r²SCAN", "program": "dft", "known_error": "On metals with no moment on V to Ni or in an f shell in our tests, it told rightly whether a magnet has a net moment or is an antiferromagnet in 4 of 7, gave moments to 7 of 18 that have no magnetic order, and made weak magnets' moments several times too large. Its competing phases and elements may have used any of our builds. Put on one zero, their energies agreed within 0.13 meV per atom in nine of ten, but about one magnetic run in fifty ended in another state."}, "notes": ["The moments are spins alone, and a site's is that within a sphere whose radius is about 0.4 of its atom's shortest bond.", "A label such as Sc1 counts that element's sites, in the structure's order."], "caution": "Some of these results are doubtful; see the notes after them.", "structure": {"cell": {"a": 7.483, "c": 3.686}, "sites": [["Sc", "3f", 0.4006, 0, 0], ["Sc", "3g", 0.7472, 0, 0.5], ["Cu", "1a", 0, 0, 0], ["Se", "2d", "1/3", "2/3", 0.5]], "relaxed_in": "r²SCAN", "starting_structure": "a calculated one from the Open Quantum Materials Database"}, "values": {"magnetic_order": "ferromagnetic", "kind_of_order_is_decided_in_this_method": false, "net_moment_μB_per_formula_unit": 0.61, "magnetisation_T": 0.04, "site_moments_μB": {"Sc1": 0.05, "Sc2": 0.06}, "spin_polarisation_at_fermi_level_percent": -7, "list_of_orders": [{"order": "parallel spins", "energy_meV_per_magnetic_atom": 0}, {"order": "no moments", "energy_meV_per_magnetic_atom": 1.3}]}, "ground_state": {"method": "r²SCAN", "program": "dft", "energy_above_hull_meV_per_atom": 82}, "notes_on_the_results": {"notes": ["By their coarse meshes of k-points, the list's energies can be several meV off.", "The polarisation is averaged over about 0.1 eV, and is negative since it favours the minority spin.", "The magnetic order is undecided, since the lowest states are too close to rank with confidence. One of them has no moments, and the values are for another. The pairs that Se bridges at over 140° are Sc–Se–Sc at 5.45 Å (141°). DFT often gives a metal weak moments that the real one lacks, so this one's may not be real.", "No state is clearly lower than this one, of those found from seven collinear starts. The list's distances and energies, per Sc, are from rougher runs with fewer k-points, on the structure relaxed from parallel spins. With the two compared states relaxed and with the full k-points, the best other state lies 0.4 meV per Sc higher. One rougher run, whose opposed spins are slight within the atomic spheres, ended 1.0 meV per Sc above parallel spins, and isn't counted among the other states."]}}